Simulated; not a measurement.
{"formula": "Pb3GeBr6Cl2", "space_group": "C2/m", "property": "refractive index and optical absorption", "method": {"name": "r²SCAN with spin–orbit coupling, by independent particles, with the shift that would give HSE06's gap without the coupling, and without excitons, local fields or phonons", "program": "dft", "known_error": "In our tests it missed 15 measured gaps of compounds of Tl, Pb or Bi by 0.4 eV on average, mostly too low, and eight refractive indices were 4% too high."}, "notes": ["Each transition is smeared by 0.1 eV, which limits how well an onset is placed.", "In our tests on five halides of Tl or Pb, HSE06's gap with the coupling was 0.4 to 1.0 eV narrower than the measured one.", "The remaining notes are on the crystal's structure and ground state.", "Without spin–orbit coupling, the gap in r²SCAN+rVV10 of a halide of Tl or Pb is typically about 10% too narrow.", "With spin–orbit coupling a gap in r²SCAN+rVV10 is usually too narrow, so it needn't be nearer the real one than the gap without."], "values": {"refractive_index_at_long_wavelengths": 2.28, "electronic_permittivity": 5.21, "refractive_index_at_589_nm": 2.47, "refractive_index_at_589_nm_by_polarisation": {"at 40° from a": 2.38, "at 37° from c": 2.51, "along b": 2.52}, "birefringence_at_long_wavelengths": 0.097, "birefringence_at_589_nm": 0.138, "abbe_number": null, "onset_of_direct_absorption_at_1_per_μm_eV": 2.57, "onset_above_band_gap_eV": 0.19, "onset_of_direct_absorption_at_10_per_μm_eV": 3.07, "direct_absorption_at_589_nm_per_μm": 0, "efficiency_of_an_ideal_solar_cell_0.5_μm_thick_by_direct_absorption_percent": 10.2}, "structure": {"cell": {"a": 14.52, "b": 8.512, "c": 6.453, "beta": 92.6}, "sites": [["Pb", "2a", 0, 0, 0], ["Pb", "4f", 0.25, 0.25, 0.5], ["Ge", "2d", 0, 0.5, 0.5], ["Br", "4i", 0.3481, 0, 0.7582], ["Br", "8j", 0.0809, 0.2638, 0.7528], ["Cl", "4i", 0.1714, 0, 0.2441]], "relaxed_in": "r²SCAN+rVV10", "starting_structure": "a calculated one from the Alexandria database"}, "ground_state": {"method": "r²SCAN+rVV10", "program": "dft", "energy_above_hull_meV_per_atom": 68, "magnetic_order": "none"}, "notes_on_the_results": {"notes": ["Every transition is moved up by 0.40 eV, which without the coupling would make the least direct gap 3.02 eV, as in HSE06. The coupling narrows r²SCAN's least direct gap by 0.50 eV, to 2.12 eV, which the shift makes 2.52 eV. It narrows r²SCAN's band gap by 0.48 eV, and the same change turns the 2.86 eV in HSE06 into 2.38 eV.", "Some polarisation reaches 1 per μm at 2.52 eV, and at 2.96 eV all of them do, a spread of 0.44 eV. The first polarisation lies at 11° from c and the last perpendicular to the bc plane, 81° apart.", "Up to 10 eV, the mean ε₂, smoothed by 0.1 eV, has peaks of 7.9 at 4.9 eV and 7.0 at 6.0 eV.", "The mean index rises by 0.2330 from 656 to 486 nm, for an Abbe number of 6.3, which doesn't count, since the crystal absorbs at or near those wavelengths.", "Sunlight (AM1.5G) offers 7.7 mA/cm² above the band gap of 2.38 eV, of which a film 500 nm thick on a mirror, with no reflection at its front, absorbs 5.3 by direct transitions. With only the radiative loss of a perfect absorber with that gap, a film's efficiency would be 10.2%.", "Without the coupling, by the same functional and shift, absorption would reach 1 per μm at 3.02 eV, which is 0.16 eV above its band gap of 2.86 eV; the spread between polarisations would be 0.58 eV; the index at 589 nm would be 2.36; the Abbe number would be 11.3; a film's efficiency would be 3.8%."]}, "run_times": {"this_property": ["r²SCAN single point, 2 runs (12 atoms): 14 s (24 k-points) and 29 s (96 k-points) on 4 vCPUs (Intel Xeon).", "r²SCAN single point with band energies (12 atoms, 24 k-points, bands at 76 k-points): 9 s on 16 vCPUs (Intel Xeon).", "r²SCAN single point with band energies (12 atoms, 24 k-points, bands at 22 k-points): 24 s on 4 vCPUs (Intel Xeon).", "HSE06 single point with band energies (12 atoms, 36 k-points, bands at 4 k-points): 39 s on 16 vCPUs (Intel Xeon).", "r²SCAN+SOC single point with band energies (12 atoms, 24 k-points, with a search for the band edges over many further k-points): 24 s on 16 vCPUs (Intel Xeon).", "r²SCAN+SOC single point with independent-particle optics (12 atoms, 80 k-points, 640-point k-mesh for the optics, 250 bands): 8.0 min on 16 vCPUs (Intel Xeon).", "r²SCAN single point with independent-particle optics (12 atoms, 80 k-points, 640-point k-mesh for the optics, 125 bands): 54 s on 16 vCPUs (Intel Xeon).", "r²SCAN single point with independent-particle optics (12 atoms, 48 k-points, 12-point k-mesh for the optics, 125 bands, k·p interpolation between the k-points): 1.8 min on 4 vCPUs (Intel Xeon).", "Together these used 2.9 vCPU-hours."]}}